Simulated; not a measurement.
{"formula": "Zr4PSe5", "space_group": "C2/m", "property": "vacancy", "of": {"defect": "Se vacancy", "site": ["Se", "4i", 0.3341, 0, 0.6689], "charge": 0}, "method": {"name": "r²SCAN supercell, relaxed in a fixed cell", "program": "dft", "known_error": "In 25 pure metals the vacancy's energy was 0.3 eV from the measured one on average and up to 1.1 eV off; no alloy or metallic compound was checked, and of magnetic compounds only two oxides, whose O vacancies were 0.3 and 0.9 eV too high."}, "notes": ["It is in a supercell of 60 atoms that repeats every 11.3 Å.", "In the compound the chemical potential of Se is at most its element's, and wherever it is lower, the vacancy costs less by as much.", "An element's sites are numbered in the order in which the structure lists them."], "values": {"formation_energy_with_its_atom_put_in_its_element_eV": 3.1, "the_same_with_no_atom_moved_eV": 3.44, "element_as": "trigonal Se (space group P3_121)", "change_of_net_moment_muB": 0.0}, "structure": {"cell": {"a": 16.545, "b": 3.764, "c": 7.622, "beta": 102.28}, "sites": [["Zr", "4i", 0.1591, 0, 0.0794], ["Zr", "4i", 0.4993, 0, 0.7658], ["P", "2a", 0, 0, 0], ["Se", "2c", 0, 0, 0.5], ["Se", "4i", 0.3301, 0, 0.177], ["Se", "4i", 0.3341, 0, 0.6689]], "relaxed_in": "r²SCAN", "starting_structure": "a calculated one from the Alexandria database"}, "ground_state": {"method": "r²SCAN", "program": "dft", "energy_above_hull_meV_per_atom": 32, "magnetic_order": "none"}, "notes_on_the_results": {"notes": ["Of the sites that DFT relaxed, the cheapest is Se3.", "Relaxing moves the nearest atoms: 3 Zr by 0.21 Å outwards on average.", "A learned potential (PET-OMat) gave DFT its first guesses, and found no other low minimum by pushing the atoms around this vacancy. Also relaxed: Se1, 0.25 eV higher (its largest move is Zr's 0.17 Å); Se2, 0.42 eV higher (its largest move is Zr's 0.18 Å). That comparison is only on the relaxation's coarser k-points."]}, "run_times": {"this_property": ["The learned potential PET-OMat, relaxations of a supercell with a vacancy (59 atoms, 3 defect positions): 26 s on 16 vCPUs (Intel Xeon).", "r²SCAN relaxation in a fixed cell, 4 runs (16 k-points, 5 steps): from 31 s to 42 s (both of those: 59 atoms) on 16 vCPUs (AMD EPYC), summing to 2.5 min.", "r²SCAN single point, 11 runs: from 35 s (59 atoms, 16 k-points) to 3.4 min (59 atoms, 16 k-points, spin-polarised) on 16 vCPUs, summing to 18 min.", "r²SCAN single point (10 atoms, 96 k-points): 10 s on 4 vCPUs (AMD EPYC).", "Together these used 5.5 vCPU-hours.", "Its runs, timed or not, include those on the perfect crystal, but not any shared ones behind its element's energy."]}}